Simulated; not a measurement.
{"formula": "ScIr3Si7", "space_group": "R-3c", "property": "surface energy and work function", "of": {"face": "(1 1 -2 3)", "terminations": ["Sc, with Si at 0.29 Å beneath it as cut", "Si, with Si at 0.12 Å and 2 Si at 0.35 Å beneath it as cut"]}, "method": {"name": "r²SCAN on a slab", "program": "dft", "known_error": "In our r²SCAN tests, work functions were 0.2 eV too low on average and up to 0.7 (37 faces of 16 crystals), and five elements' mean surface energies within 21% of measurement; compounds' are untested."}, "notes": ["The surface stress is rough: in our test on one face of a metal, it went from 0.8 to 1.9 N/m with the mesh and the thickness.", "The cut breaks 14.1 Sc–Si (3.11 to 3.16 Å), 12.1 Ir–Si (2.42 to 2.50 Å), 5.0 Sc–Ir (3.04 Å) and 4.0 Si–Si (2.55 Å) bonds per nm², for the two new faces together.", "The slab's two sides differ, so its energy and stress are their means, and any pair of numbers is in the order of the terminations.", "The slab is bare and stoichiometric. A learned potential (PET-OMat) chose its cut and starting positions, from which r²SCAN relaxed it, with its middle held. A reconstruction may have been missed, and no other thickness was tried.", "The values leave out spin–orbit coupling."], "caution": "Some of these results are doubtful; see the notes after them.", "values": {"mean_surface_energy_J_per_m2": 1.55, "work_function_eV": [4.02, 4.74], "mean_tensile_surface_stress_averaged_over_directions_N_per_m": 2.4, "outer_atoms_move_out_from_slab_middle_A": [{"Sc": -0.39}, {"Si": -0.36}]}, "structure": {"cell": {"a": 7.522, "c": 19.907}, "sites": [["Sc", "6b", 0, 0, 0], ["Ir", "18e", 0.3238, 0, 0.25], ["Si", "6a", 0, 0, 0.25], ["Si", "36f", 0.0119, 0.2011, 0.1376]], "relaxed_in": "r²SCAN", "starting_structure": "a measured one from the Crystallography Open Database", "slab": {"atoms": 88, "thickness_A": 13.1, "surface_cell": {"a": 7.93, "b": 13.03, "gamma": 74.1}}}, "ground_state": {"method": "r²SCAN", "program": "dft", "energy_above_hull_meV_per_atom": 0, "magnetic_order": "none"}, "notes_on_the_results": {"notes": ["Relaxing forms new Ir–Si bonds of 2.43 Å in place of severed ones.", "It moves Si atoms by up to 1.3 Å, so the values are of a face that has rearranged, and may no longer end as it was cut.", "Another cut of this face gives 1.6 J/m², as the mean of its two sides."]}, "run_times": {"this_property": ["The learned potential PET-OMat, first guess at the structure, which DFT may not use (22 atoms): 9 s on 4 vCPUs (AMD EPYC).", "The learned potential PET-OMat, screening and relaxations of candidate slabs, 3 runs (at most 112 atoms): from 2.1 min (1 face) to 7.0 min (14 faces) on 16 vCPUs, summing to 11 min.", "r²SCAN relaxation in a fixed cell, 6 runs (cell with vacuum): from 33 s (44 atoms, 25 k-points, 5 steps) to 6.4 min (88 atoms, 15 k-points, 12 steps) on 16 vCPUs, summing to 19 min.", "r²SCAN single point, 11 runs: from 35 s (44 atoms, 64 k-points, cell with vacuum) to 4.2 min (88 atoms, 35 k-points, cell with vacuum) on 16 vCPUs (AMD EPYC), summing to 24 min.", "Together these used 14 vCPU-hours.", "These runs were for 6 cuts of its faces together."]}}